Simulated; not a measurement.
{"material": "amorphous Zr₀.₉Hf₀.₁O₂ on 3C-SiC", "family": "amorphous insulators on silicon, germanium and other cubic channels", "design": {"channel": "3C-SiC", "host": "Zr", "guest": "Hf", "share": 0.1, "nitrogen": 0}, "what": "one periodic stack of partly crystallised Zr₀.₉Hf₀.₁O₂ and 3C-SiC(001), with two interfaces", "formula": "Hf3Zr24C60O74Si70", "method": "A stack is periodic, with two abrupt interfaces on 3C-SiC(001), and has no native oxide, interlayer, hydrogen or fixed charge. Both of the channel's faces end in Si. The insulator has just enough extra anions to take the electrons of the faces' cut bonds. The insulator was melted and quenched between the faces by the learned potential PET-MAD, with every mass set to 25 u, under restraints that keep the channel whole, its back bonds free of anions, the anions apart and the film unpolarised. Then r²SCAN relaxed it for up to about eight steps at one k-point, with the channel's inner planes held, and lined up the two sides by the potentials at their atoms. The insulator's edges are medians over 6 cells of the glass alone, which PET-MAD quenched and r²SCAN relaxed. They are from PBE0 with 1/ε∞ of exact exchange, in one snapshot of PET-MAD's zero-point and 300 K vibrations. The channel's edges are HSE06's at r²SCAN's lattice, with the valence edge raised as spin–orbit coupling raises r²SCAN's. The code is our DFT code, but for the channel's lattice and spin–orbit shift and the glass's ε∞, which are VASP's.", "check_against_measurements": {"summary": "This method failed its check, against internal photoemission from one group on 12 channels and photoemission from seven groups on silicon. Between channels, a change in the insulator's conduction edge over the channel's valence edge was 0.68 eV off (root mean square), where 0.5 was allowed and predicting no change gives 0.70. A change of insulator was 0.69 eV off for electrons, against 0.64, and 0.87 for holes, against 0.92. Without silica, both were about twice as far off as predicting no change. Against internal photoemission, the conduction edges of insulators other than silica lay 0.5 eV too low on silicon, on average, and 0.5 eV too high on germanium. Barriers for holes were 0.7 eV too high on average, and Al₂O₃'s and HfO₂'s on silicon 0.9 to 2.3 eV too high. Nine of the alloy channels weren't compared, SiGe among them. The channel's gap, which the barrier for electrons subtracts, is unchecked, as are the density, the permittivity and the bonds.", "properties": {}}, "caveats": ["The potential feels no long-range field, and it sets where the ions near the interface end up, and so the interface's dipole. Melting eight pairs again in r²SCAN moved their mean barriers by up to 0.7 eV, and the standard errors leave that out.", "A stack has a gap if r²SCAN gives it over 0.3 eV at its one k-point. The others are averaged in, and the mean is unsound if they are the majority.", "By our own rule, a cell is partly crystallised if its cations' strongest Bragg peak is over half a perfect crystal's. Glassy ones have 0.15 to 0.4 of it, and some lie between.", "The hybrid's gaps of these glasses can miss those of real films by about 2 eV either way. Silica's is 9.9 eV against a measured 8.9 (Afanas'ev and Stesmans, 2000)."], "this_stack": {"electron_barrier_ev": 1.672, "hole_barrier_ev": 1.683, "r2scan_gap_at_one_k_point_ev": 2.472}, "mean_of_all_stacks": {"electron_barrier_ev": 2.061, "hole_barrier_ev": 1.294, "percent_with_a_gap": 100.0}, "partly_crystallised": true, "strongest_bragg_peak_of_the_cations": 0.535, "mean_atom_of_the_channel_faces": {"bonds_to_insulator_anions": 2.0, "bonds_to_insulator_cations": 0.0, "bonds_along_the_face": 0.0, "share_with_under_four_bonds": 0.0}, "largest_force_left_ev_angstrom": 0.053, "quench_ps": 13.8, "structure_from_learned_potential": {"lattice_angstrom": [[8.708, 4.354, 0.0], [-4.354, 8.708, 0.0], [0.0, 0.0, 30.022]], "sites_fractional": [["Si", 0.0238, 0.0073, 0.44], ["Si", 0.3069, 0.1049, 0.4314], ["Si", 0.2296, 0.4193, 0.4373], ["Si", 0.5119, 0.5044, 0.4276], ["Si", 0.378, 0.7952, 0.4302], ["Si", 0.6641, 0.896, 0.4434], ["Si", 0.5867, 0.1992, 0.4311], ["Si", 0.8743, 0.2813, 0.4383], ["Si", 0.8085, 0.601, 0.4323], ["Si", 0.0967, 0.6995, 0.4328], ["C", 0.2506, 0.259, 0.3999], ["C", 0.3458, 0.9509, 0.3962], ["C", 0.4495, 0.6526, 0.3959], ["C", 0.5513, 0.35, 0.3949], ["C", 0.6455, 0.0435, 0.4009], ["C", 0.7456, 0.7564, 0.4027], ["C", 0.8539, 0.4437, 0.4007], ["C", 0.9474, 0.1448, 0.4012], ["C", 0.0494, 0.8549, 0.4001], ["C", 0.1545, 0.5513, 0.3982], ["Si", 0.0976, 0.2027, 0.3641], ["Si", 0.196, 0.9009, 0.3616], ["Si", 0.2993, 0.5999, 0.3607], ["Si", 0.3982, 0.3015, 0.3611], ["Si", 0.4988, 0.9976, 0.3619], ["Si", 0.6014, 0.7038, 0.3621], ["Si", 0.7041, 0.3989, 0.3615], ["Si", 0.7994, 0.0947, 0.364], ["Si", 0.8982, 0.8052, 0.3643], ["Si", 0.0032, 0.4967, 0.3633], ["C", 0.15, 0.05, 0.3263], ["C", 0.45, 0.15, 0.3263], ["C", 0.35, 0.45, 0.3263], ["C", 0.65, 0.55, 0.3263], ["C", 0.55, 0.85, 0.3263], ["C", 0.85, 0.95, 0.3263], ["C", 0.75, 0.25, 0.3263], ["C", 0.05, 0.35, 0.3263], ["C", 0.95, 0.65, 0.3263], ["C", 0.25, 0.75, 0.3263], ["Si", 0.0, 0.0, 0.2901], ["Si", 0.3, 0.1, 0.2901], ["Si", 0.2, 0.4, 0.2901], ["Si", 0.5, 0.5, 0.2901], ["Si", 0.4, 0.8, 0.2901], ["Si", 0.7, 0.9, 0.2901], ["Si", 0.6, 0.2, 0.2901], ["Si", 0.9, 0.3, 0.2901], ["Si", 0.8, 0.6, 0.2901], ["Si", 0.1, 0.7, 0.2901], ["C", 0.25, 0.25, 0.2538], ["C", 0.35, 0.95, 0.2538], ["C", 0.45, 0.65, 0.2538], ["C", 0.55, 0.35, 0.2538], ["C", 0.65, 0.05, 0.2538], ["C", 0.75, 0.75, 0.2538], ["C", 0.85, 0.45, 0.2538], ["C", 0.95, 0.15, 0.2538], ["C", 0.05, 0.85, 0.2538], ["C", 0.15, 0.55, 0.2538], ["Si", 0.1, 0.2, 0.2175], ["Si", 0.2, 0.9, 0.2175], ["Si", 0.3, 0.6, 0.2175], ["Si", 0.4, 0.3, 0.2175], ["Si", 0.5, 1.0, 0.2175], ["Si", 0.6, 0.7, 0.2175], ["Si", 0.7, 0.4, 0.2175], ["Si", 0.8, 0.1, 0.2175], ["Si", 0.9, 0.8, 0.2175], ["Si", 1.0, 0.5, 0.2175], ["C", 0.15, 0.05, 0.1813], ["C", 0.45, 0.15, 0.1813], ["C", 0.35, 0.45, 0.1813], ["C", 0.65, 0.55, 0.1813], ["C", 0.55, 0.85, 0.1813], ["C", 0.85, 0.95, 0.1813], ["C", 0.75, 0.25, 0.1813], ["C", 0.05, 0.35, 0.1813], ["C", 0.95, 0.65, 0.1813], ["C", 0.25, 0.75, 0.1813], ["Si", 0.0, 0.0, 0.145], ["Si", 0.3, 0.1, 0.145], ["Si", 0.2, 0.4, 0.145], ["Si", 0.5, 0.5, 0.145], ["Si", 0.4, 0.8, 0.145], ["Si", 0.7, 0.9, 0.145], ["Si", 0.6, 0.2, 0.145], ["Si", 0.9, 0.3, 0.145], ["Si", 0.8, 0.6, 0.145], ["Si", 0.1, 0.7, 0.145], ["C", 0.25, 0.25, 0.1088], ["C", 0.35, 0.95, 0.1088], ["C", 0.45, 0.65, 0.1088], ["C", 0.55, 0.35, 0.1088], ["C", 0.65, 0.05, 0.1088], ["C", 0.75, 0.75, 0.1088], ["C", 0.85, 0.45, 0.1088], ["C", 0.95, 0.15, 0.1088], ["C", 0.05, 0.85, 0.1088], ["C", 0.15, 0.55, 0.1088], ["Si", 0.1037, 0.2047, 0.0705], ["Si", 0.1989, 0.9039, 0.0736], ["Si", 0.2993, 0.5997, 0.0725], ["Si", 0.4001, 0.3005, 0.0688], ["Si", 0.5015, 0.9983, 0.0728], ["Si", 0.6011, 0.6939, 0.0733], ["Si", 0.6966, 0.3952, 0.0704], ["Si", 0.8002, 0.098, 0.0722], ["Si", 0.9005, 0.799, 0.0739], ["Si", 0.0014, 0.5005, 0.0719], ["C", 0.1529, 0.0524, 0.0349], ["C", 0.4525, 0.1424, 0.0321], ["C", 0.3495, 0.4565, 0.0321], ["C", 0.6472, 0.5457, 0.0341], ["C", 0.5536, 0.8444, 0.039], ["C", 0.854, 0.9458, 0.0375], ["C", 0.7476, 0.2427, 0.0328], ["C", 0.0556, 0.3556, 0.0321], ["C", 0.9477, 0.6523, 0.0373], ["C", 0.2463, 0.7542, 0.0391], ["Si", 0.998, 0.0063, 0.001], ["Si", 0.3063, 0.0743, 0.9966], ["Si", 0.1956, 0.4398, 0.9924], ["Si", 0.494, 0.5227, 0.9939], ["Si", 0.4001, 0.7981, 0.0059], ["Si", 0.7089, 0.8756, 0.0034], ["Si", 0.6118, 0.1565, 0.9944], ["Si", 0.9013, 0.2993, 0.9995], ["Si", 0.8027, 0.5917, 0.0009], ["Si", 0.093, 0.7202, 0.0031], ["O", 0.7276, 0.2539, 0.749], ["O", 0.6574, 0.5464, 0.4569], ["Zr", 0.8872, 0.6089, 0.5957], ["O", 0.5709, 0.2093, 0.946], ["Zr", 0.9731, 0.1615, 0.8282], ["O", 0.3448, 0.2617, 0.7252], ["O", 0.7557, 0.7366, 0.975], ["O", 0.8199, 0.199, 0.5719], ["O", 0.3847, 0.4571, 0.458], ["O", 0.4477, 0.151, 0.4582], ["O", 0.4517, 0.0835, 0.7968], ["O", 0.0902, 0.5517, 0.5697], ["O", 0.1467, 0.4359, 0.4823], ["O", 0.5037, 0.7671, 0.7945], ["Zr", 0.5275, 0.8604, 0.5437], ["O", 0.8513, 0.5008, 0.5332], ["O", 0.4534, 0.1121, 0.6219], ["O", 0.6681, 0.0076, 0.9742], ["Zr", 0.6383, 0.4972, 0.5297], ["O", 0.7294, 0.1772, 0.6568], ["Hf", 0.1667, 0.4525, 0.6236], ["O", 0.4437, 0.022, 0.887], ["O", 0.13, 0.2496, 0.7808], ["Zr", 0.2404, 0.7631, 0.6757], ["O", 0.0674, 0.6706, 0.8129], ["O", 0.0305, 0.0554, 0.5884], ["Zr", 0.8607, 0.9885, 0.5472], ["O", 0.5371, 0.3731, 0.6458], ["O", 0.2475, 0.3871, 0.9449], ["O", 0.1348, 0.5888, 0.9735], ["O", 0.7096, 0.8704, 0.8617], ["Zr", 0.2371, 0.0278, 0.8861], ["O", 0.3268, 0.5833, 0.644], ["O", 0.2852, 0.4748, 0.8002], ["O", 0.0639, 0.8132, 0.7108], ["O", 0.0081, 0.4976, 0.7308], ["Hf", 0.1607, 0.1652, 0.7181], ["O", 0.7185, 0.2507, 0.4593], ["O", 0.0493, 0.8628, 0.9742], ["O", 0.6552, 0.5579, 0.8106], ["Zr", 0.0338, 0.3788, 0.5333], ["Zr", 0.7142, 0.7611, 0.8081], ["O", 0.9462, 0.9706, 0.4853], ["Zr", 0.4428, 0.9226, 0.7514], ["Zr", 0.4452, 0.5812, 0.7708], ["O", 0.677, 0.5291, 0.5937], ["Zr", 0.6916, 0.351, 0.8117], ["O", 0.2411, 0.7471, 0.4585], ["O", 0.9139, 0.3771, 0.8216], ["O", 0.5493, 0.3218, 0.5428], ["O", 0.3535, 0.969, 0.548], ["Zr", 0.2551, 0.078, 0.5944], ["O", 0.5513, 0.0686, 0.7094], ["Zr", 0.9374, 0.1953, 0.6325], ["O", 0.9498, 0.1505, 0.9744], ["O", 0.9507, 0.6522, 0.4579], ["O", 0.0603, 0.6338, 0.6494], ["O", 0.9568, 0.0151, 0.78], ["O", 0.2461, 0.9885, 0.7352], ["O", 0.7653, 0.1676, 0.8401], ["O", 0.957, 0.2654, 0.4835], ["O", 0.5231, 0.2934, 0.8525], ["O", 0.6984, 0.9268, 0.4965], ["O", 0.5379, 0.543, 0.7126], ["O", 0.1896, 0.2969, 0.5729], ["O", 0.9646, 0.1247, 0.6979], ["Zr", 0.5529, 0.5941, 0.6465], ["O", 0.4436, 0.6724, 0.9749], ["O", 0.4624, 0.823, 0.6882], ["O", 0.2361, 0.9268, 0.638], ["O", 0.8667, 0.7978, 0.5712], ["O", 0.7731, 0.6327, 0.6589], ["Zr", 0.9188, 0.6658, 0.7038], ["O", 0.1738, 0.0592, 0.4598], ["Zr", 0.6169, 0.2277, 0.5969], ["O", 0.5168, 0.4517, 0.9466], ["O", 0.9546, 0.396, 0.6208], ["O", 0.5067, 0.844, 0.4606], ["O", 0.0314, 0.0721, 0.8808], ["O", 0.8628, 0.7489, 0.7629], ["O", 0.2752, 0.141, 0.9483], ["Zr", 0.4127, 0.2958, 0.9166], ["O", 0.1592, 0.2475, 0.6548], ["O", 0.3518, 0.9248, 0.9749], ["O", 0.515, 0.3702, 0.7729], ["O", 0.5407, 0.7817, 0.609], ["Zr", 0.3512, 0.2657, 0.8025], ["O", 0.6679, 0.952, 0.7779], ["O", 0.2937, 0.722, 0.7456], ["O", 0.2611, 0.2225, 0.8624], ["Hf", 0.5856, 0.9502, 0.649], ["O", 0.2162, 0.9297, 0.8269], ["Zr", 0.0989, 0.8445, 0.7795], ["O", 0.8516, 0.4472, 0.9743], ["Zr", 0.0714, 0.4807, 0.7919], ["O", 0.5229, 0.6631, 0.528], ["O", 0.7612, 0.9087, 0.681], ["Zr", 0.5472, 0.287, 0.7077], ["O", 0.6563, 0.0012, 0.5804], ["Zr", 0.5998, 0.0381, 0.8473], ["Zr", 0.7848, 0.0516, 0.7284]]}, "structure_after_r2scan": {"lattice_angstrom": [[8.708, 4.354, 0.0], [-4.354, 8.708, 0.0], [0.0, 0.0, 30.022]], "sites_fractional": [["Si", 0.0244, 0.007, 0.4403], ["Si", 0.3073, 0.1047, 0.4317], ["Si", 0.2308, 0.4187, 0.4378], ["Si", 0.5118, 0.5044, 0.4277], ["Si", 0.379, 0.7952, 0.4308], ["Si", 0.6651, 0.8957, 0.4434], ["Si", 0.5867, 0.1991, 0.4314], ["Si", 0.8742, 0.2819, 0.4383], ["Si", 0.809, 0.601, 0.4324], ["Si", 0.0977, 0.6994, 0.4332], ["C", 0.2515, 0.2589, 0.4002], ["C", 0.3465, 0.9506, 0.3967], ["C", 0.4496, 0.6528, 0.3962], ["C", 0.5515, 0.35, 0.3952], ["C", 0.6456, 0.0435, 0.4012], ["C", 0.7457, 0.7565, 0.4029], ["C", 0.8534, 0.4438, 0.4008], ["C", 0.9476, 0.1449, 0.4017], ["C", 0.0499, 0.8547, 0.4006], ["C", 0.1548, 0.5506, 0.3988], ["Si", 0.0981, 0.2026, 0.3643], ["Si", 0.1966, 0.901, 0.3619], ["Si", 0.2995, 0.5998, 0.361], ["Si", 0.3986, 0.3018, 0.3613], ["Si", 0.4989, 0.9975, 0.3621], ["Si", 0.6013, 0.7038, 0.3623], ["Si", 0.7037, 0.3987, 0.3616], ["Si", 0.7995, 0.0951, 0.3641], ["Si", 0.8987, 0.805, 0.3645], ["Si", 0.0033, 0.4967, 0.3634], ["C", 0.15, 0.05, 0.3263], ["C", 0.45, 0.15, 0.3263], ["C", 0.35, 0.45, 0.3263], ["C", 0.65, 0.55, 0.3263], ["C", 0.55, 0.85, 0.3263], ["C", 0.85, 0.95, 0.3263], ["C", 0.75, 0.25, 0.3263], ["C", 0.05, 0.35, 0.3263], ["C", 0.95, 0.65, 0.3263], ["C", 0.25, 0.75, 0.3263], ["Si", 0.0, 0.0, 0.2901], ["Si", 0.3, 0.1, 0.2901], ["Si", 0.2, 0.4, 0.2901], ["Si", 0.5, 0.5, 0.2901], ["Si", 0.4, 0.8, 0.2901], ["Si", 0.7, 0.9, 0.2901], ["Si", 0.6, 0.2, 0.2901], ["Si", 0.9, 0.3, 0.2901], ["Si", 0.8, 0.6, 0.2901], ["Si", 0.1, 0.7, 0.2901], ["C", 0.25, 0.25, 0.2538], ["C", 0.35, 0.95, 0.2538], ["C", 0.45, 0.65, 0.2538], ["C", 0.55, 0.35, 0.2538], ["C", 0.65, 0.05, 0.2538], ["C", 0.75, 0.75, 0.2538], ["C", 0.85, 0.45, 0.2538], ["C", 0.95, 0.15, 0.2538], ["C", 0.05, 0.85, 0.2538], ["C", 0.15, 0.55, 0.2538], ["Si", 0.1, 0.2, 0.2175], ["Si", 0.2, 0.9, 0.2175], ["Si", 0.3, 0.6, 0.2175], ["Si", 0.4, 0.3, 0.2175], ["Si", 0.5, 1.0, 0.2175], ["Si", 0.6, 0.7, 0.2175], ["Si", 0.7, 0.4, 0.2175], ["Si", 0.8, 0.1, 0.2175], ["Si", 0.9, 0.8, 0.2175], ["Si", 1.0, 0.5, 0.2175], ["C", 0.15, 0.05, 0.1813], ["C", 0.45, 0.15, 0.1813], ["C", 0.35, 0.45, 0.1813], ["C", 0.65, 0.55, 0.1813], ["C", 0.55, 0.85, 0.1813], ["C", 0.85, 0.95, 0.1813], ["C", 0.75, 0.25, 0.1813], ["C", 0.05, 0.35, 0.1813], ["C", 0.95, 0.65, 0.1813], ["C", 0.25, 0.75, 0.1813], ["Si", 0.0, 0.0, 0.145], ["Si", 0.3, 0.1, 0.145], ["Si", 0.2, 0.4, 0.145], ["Si", 0.5, 0.5, 0.145], ["Si", 0.4, 0.8, 0.145], ["Si", 0.7, 0.9, 0.145], ["Si", 0.6, 0.2, 0.145], ["Si", 0.9, 0.3, 0.145], ["Si", 0.8, 0.6, 0.145], ["Si", 0.1, 0.7, 0.145], ["C", 0.25, 0.25, 0.1088], ["C", 0.35, 0.95, 0.1088], ["C", 0.45, 0.65, 0.1088], ["C", 0.55, 0.35, 0.1088], ["C", 0.65, 0.05, 0.1088], ["C", 0.75, 0.75, 0.1088], ["C", 0.85, 0.45, 0.1088], ["C", 0.95, 0.15, 0.1088], ["C", 0.05, 0.85, 0.1088], ["C", 0.15, 0.55, 0.1088], ["Si", 0.1034, 0.2044, 0.0708], ["Si", 0.1991, 0.9036, 0.0737], ["Si", 0.2992, 0.5999, 0.0727], ["Si", 0.4, 0.3006, 0.0691], ["Si", 0.5012, 0.9988, 0.0728], ["Si", 0.6008, 0.6945, 0.0734], ["Si", 0.6967, 0.3956, 0.0707], ["Si", 0.7999, 0.0982, 0.0723], ["Si", 0.9004, 0.799, 0.074], ["Si", 0.0015, 0.5006, 0.0719], ["C", 0.1527, 0.052, 0.0356], ["C", 0.4517, 0.1437, 0.0326], ["C", 0.3491, 0.4561, 0.0329], ["C", 0.647, 0.546, 0.0348], ["C", 0.5534, 0.8448, 0.0395], ["C", 0.8533, 0.9457, 0.0381], ["C", 0.7469, 0.2436, 0.0335], ["C", 0.0553, 0.3555, 0.0328], ["C", 0.9476, 0.6524, 0.0378], ["C", 0.2465, 0.754, 0.0396], ["Si", 0.9978, 0.0056, 0.0022], ["Si", 0.3052, 0.0747, 0.9975], ["Si", 0.1954, 0.4388, 0.9937], ["Si", 0.4935, 0.5226, 0.9955], ["Si", 0.4002, 0.7986, 0.0066], ["Si", 0.7081, 0.8767, 0.0041], ["Si", 0.6111, 0.1586, 0.9953], ["Si", 0.9007, 0.2996, 0.0005], ["Si", 0.802, 0.5924, 0.0019], ["Si", 0.0933, 0.7197, 0.0039], ["O", 0.7255, 0.2632, 0.7492], ["O", 0.6573, 0.5473, 0.4573], ["Zr", 0.8825, 0.6081, 0.5959], ["O", 0.5723, 0.2115, 0.9468], ["Zr", 0.9684, 0.1785, 0.8288], ["O", 0.3434, 0.2662, 0.7274], ["O", 0.7549, 0.737, 0.9762], ["O", 0.8221, 0.2012, 0.572], ["O", 0.386, 0.4576, 0.4588], ["O", 0.448, 0.1505, 0.4588], ["O", 0.4473, 0.0971, 0.7975], ["O", 0.0864, 0.5537, 0.5705], ["O", 0.1509, 0.4335, 0.4837], ["O", 0.502, 0.7806, 0.7918], ["Zr", 0.5318, 0.8583, 0.5433], ["O", 0.8495, 0.5008, 0.5332], ["O", 0.4531, 0.1123, 0.6217], ["O", 0.6672, 0.0095, 0.9757], ["Zr", 0.6376, 0.4915, 0.5288], ["O", 0.7327, 0.1682, 0.656], ["Hf", 0.1598, 0.4597, 0.6253], ["O", 0.437, 0.0485, 0.8871], ["O", 0.1249, 0.2658, 0.7813], ["Zr", 0.2359, 0.7699, 0.676], ["O", 0.0677, 0.6849, 0.8154], ["O", 0.0316, 0.0546, 0.5889], ["Zr", 0.8625, 0.9893, 0.5473], ["O", 0.5369, 0.3707, 0.6464], ["O", 0.2475, 0.3856, 0.9464], ["O", 0.1346, 0.5876, 0.9748], ["O", 0.696, 0.8837, 0.8634], ["Zr", 0.2286, 0.0412, 0.8861], ["O", 0.322, 0.5883, 0.645], ["O", 0.2833, 0.4883, 0.7987], ["O", 0.0603, 0.8305, 0.7097], ["O", 0.9923, 0.527, 0.7331], ["Hf", 0.1549, 0.1758, 0.7205], ["O", 0.7181, 0.2512, 0.46], ["O", 0.0489, 0.8623, 0.9756], ["O", 0.6519, 0.5736, 0.8095], ["Zr", 0.0326, 0.3807, 0.5333], ["Zr", 0.7104, 0.7769, 0.8092], ["O", 0.9491, 0.9702, 0.4862], ["Zr", 0.4399, 0.9395, 0.751], ["Zr", 0.4419, 0.5941, 0.7689], ["O", 0.6762, 0.5191, 0.5935], ["Zr", 0.6903, 0.3677, 0.8115], ["O", 0.2418, 0.7468, 0.459], ["O", 0.9098, 0.3931, 0.8216], ["O", 0.5464, 0.3181, 0.5434], ["O", 0.3561, 0.9629, 0.5482], ["Zr", 0.2574, 0.0758, 0.5926], ["O", 0.5538, 0.077, 0.7096], ["Zr", 0.9408, 0.1989, 0.6321], ["O", 0.9494, 0.1504, 0.9765], ["O", 0.9515, 0.6507, 0.4582], ["O", 0.0529, 0.6409, 0.6508], ["O", 0.9539, 0.032, 0.7806], ["O", 0.2415, 0.9999, 0.738], ["O", 0.7616, 0.1843, 0.8412], ["O", 0.9555, 0.2679, 0.484], ["O", 0.5196, 0.3091, 0.8528], ["O", 0.701, 0.9253, 0.4967], ["O", 0.5349, 0.5491, 0.7111], ["O", 0.1798, 0.2944, 0.5756], ["O", 0.9638, 0.127, 0.6976], ["Zr", 0.5516, 0.5917, 0.6447], ["O", 0.4438, 0.672, 0.9763], ["O", 0.4546, 0.8384, 0.6886], ["O", 0.2334, 0.9347, 0.6385], ["O", 0.8627, 0.7994, 0.5725], ["O", 0.7656, 0.6371, 0.6577], ["Zr", 0.906, 0.6935, 0.7028], ["O", 0.1744, 0.0599, 0.4603], ["Zr", 0.6182, 0.2279, 0.5972], ["O", 0.5163, 0.4507, 0.9484], ["O", 0.947, 0.4017, 0.6226], ["O", 0.5081, 0.8418, 0.4618], ["O", 0.0261, 0.0917, 0.8819], ["O", 0.8655, 0.7698, 0.7654], ["O", 0.2709, 0.1422, 0.9497], ["Zr", 0.4131, 0.2973, 0.9174], ["O", 0.1521, 0.2662, 0.6591], ["O", 0.3537, 0.9262, 0.9762], ["O", 0.5135, 0.3836, 0.7732], ["O", 0.543, 0.7831, 0.61], ["Zr", 0.3481, 0.2812, 0.8036], ["O", 0.6666, 0.9685, 0.7802], ["O", 0.2849, 0.7289, 0.745], ["O", 0.2551, 0.2367, 0.8628], ["Hf", 0.5873, 0.9527, 0.6494], ["O", 0.206, 0.941, 0.8281], ["Zr", 0.093, 0.855, 0.7794], ["O", 0.8507, 0.4475, 0.9756], ["Zr", 0.0667, 0.4994, 0.792], ["O", 0.5258, 0.659, 0.5308], ["O", 0.7578, 0.9027, 0.6855], ["Zr", 0.5434, 0.295, 0.7093], ["O", 0.6567, 0.0021, 0.5805], ["Zr", 0.5959, 0.0555, 0.8478], ["Zr", 0.7844, 0.0605, 0.7289]]}, "definitions": "The barrier for holes is the channel's valence edge less the insulator's, and that for electrons is the insulator's conduction edge less the channel's. By our own rule, the glass's valence edge passes over one filled level for every 20 anions, which in oxides usually puts it 0.2 to 0.7 eV under the highest, and with nitrogen can put it further. Its conduction edge passes over up to as many empty levels that are spread over fewer than ten atoms.", "run_times": ["r²SCAN and HSE06 on the channel's crystal in our DFT code (8 atoms): 9 s on 16 vCPUs (AMD EPYC).", "melt, quench and vibrations of the glass with PET-MAD, 6 runs (99 atoms): 2,124 to 2,845 s each on 4 vCPUs (AMD EPYC).", "r²SCAN relaxation of the glass in our DFT code, 6 runs (99 atoms): 138 to 307 s each on 16 vCPUs (AMD EPYC).", "levels of the glass in our DFT code, once with HSE06 and twice with dielectric-dependent PBE0, 6 runs (99 atoms): 221 to 571 s each on 16 vCPUs (AMD EPYC, Intel Xeon).", "melt and quench of the insulator on the channel with PET-MAD, 10 runs (231 atoms): 583 to 1,008 s each on 16 vCPUs (AMD EPYC, Intel Xeon).", "r²SCAN relaxation of the stack in our DFT code, 10 runs (231 atoms): 74 to 255 s each on 16 vCPUs (AMD EPYC, Intel Xeon)."]}